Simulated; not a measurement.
{"formula": "WGe2", "space_group": "Pnma", "property": "vacancy", "of": {"defect": "W vacancy", "charge": 0}, "method": {"name": "r²SCAN supercell, relaxed in a fixed cell", "program": "dft", "known_error": "In 25 pure metals the vacancy's energy was 0.3 eV from the measured one on average and up to 1.1 eV off; no alloy or metallic compound was checked, and of magnetic compounds only two oxides, whose O vacancies were 0.3 and 0.9 eV too high."}, "notes": ["It is in a supercell of 48 atoms that repeats every 9.4 Å.", "The values leave out spin–orbit coupling."], "caution": "Some of these results are doubtful; see the notes after them.", "values": {"formation_energy_with_its_atom_put_in_its_element_eV": 1.97, "the_same_with_no_atom_moved_eV": 2.31, "element_as": "bcc W (space group Im-3m)", "change_of_net_moment_muB": 0.0}, "structure": {"cell": {"a": 6.377, "b": 3.466, "c": 8.539}, "sites": [["W", "4c", 0.2486, 0.25, 0.1706], ["Ge", "4c", 0.0645, 0.25, 0.8685], ["Ge", "4c", 0.1337, 0.25, 0.4598]], "relaxed_in": "r²SCAN", "starting_structure": "a calculated one from the Materials Project"}, "ground_state": {"method": "r²SCAN", "program": "dft", "energy_above_hull_meV_per_atom": 69, "magnetic_order": "none"}, "notes_on_the_results": {"notes": ["Relaxing moves the nearest atoms: 9 Ge by between 0.15 Å inwards and 0.17 Å outwards.", "A learned potential (PET-OMat) gave DFT its first guess, and found no other low minimum by pushing the atoms around this vacancy.", "The crystal lies above a mixture that has elemental W, so W's chemical potential in it may be above the element's, which would raise the energy by as much.", "The remaining notes are on the crystal's structure and ground state.", "Learned potentials relaxed some other structures of this formula and put them higher, and DFT didn't calculate them, so one may still be lower."]}, "run_times": {"this_property": ["The learned potential PET-OMat, relaxations of a supercell with a vacancy (47 atoms, 1 defect position): 30 s on 16 vCPUs (AMD EPYC).", "r²SCAN relaxation in a fixed cell, 2 runs (3×3×3 k-mesh): 51 s (48 atoms, 5 steps) and 61 s (47 atoms, 6 steps) on 16 vCPUs (AMD EPYC).", "r²SCAN single point, 5 runs: from 17 s (12 atoms, 864 k-points) to 2.8 min (47 atoms, 6×6×6 k-mesh) on 16 vCPUs (AMD EPYC), summing to 6.0 min.", "r²SCAN single point (12 atoms, 108 k-points): 9 s on 4 vCPUs (AMD EPYC).", "Together these used 2.2 vCPU-hours.", "Its runs, timed or not, include those on the perfect crystal, but not any shared ones behind its element's energy."]}}